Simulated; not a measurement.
{"material": "amorphous SiO₂/largely crystalline HfO₂ with an oxide layer of 50% La and 50% Sr", "family": "dipole layers between amorphous silica and largely crystalline hafnia", "design": {"dopant": "La", "codopant": "Sr", "share": 50}, "added_cations_1e14_per_cm2": {"La": 3.63, "Sr": 3.63}, "method": "Learned potentials made this structure. NEP89 quenched the two films, and PET-MAD relaxed them, and then, with every mass set to 25 u, melted the middle of the stack at 5000 K, held it at 3200 K for 4.5 ps, cooled it to 1400 K in 9 ps and then to 100 K, and relaxed it. r²SCAN at 500 eV (PAW, Γ point, dipole correction) then relaxed it for up to 12 steps, towards 0.12 eV/Å. Atoms tagged 0 stayed where the potentials put them, and those tagged 2 moved as one body. The undoped stacks' and crystalline oxides' values were calculated beforehand in the DFT code, with the same PAW files. A threshold shift is the vacuum step of a blank, which is the same stack with a layer of HfO₂, less this stack's.", "check_against_measurements": "This method missed its check: for six elements, differences between mean shifts were 0.32 V off, where 0.25 was allowed and predicting no change gives 0.44. That supports a large change's direction, and not its size. The other quantities are unchecked. Measured with Sr alone, in other stacks: the most negative of five caps of unknown dose (Kirsch et al., Applied Physics Letters, 2008), whose shifts were 0.25 to 0.6 V in size (Sivasubramani et al., VLSI Symposium 2007).", "limits": "There is no silicon channel, gate metal or fixed charge, and the layer was put at the interface by hand. The potentials have no explicit long-range electrostatics. PET-MAD's energies favour large dipoles more than r²SCAN's do, so it probably exaggerates differences between layers. The slab's free faces can set its gap. The melt's height is fixed by an assumed volume for each oxide, which the added thickness mostly repeats.", "note": "This is one small glass. Its step scatters from glass to glass by 0.6 to 1.2 V, depending on the layer, so only the mean of many is a prediction. A state's shares are as the DFT code divides it among the atoms, and another division would give other shares.", "zero_of_the_shifts": "The blank only adds HfO₂ to HfO₂, which should shift nothing, yet its vacuum step lies 0.26 ± 0.05 V from that of the stack with no layer, for an unknown cause. So the zero of these shifts is unsure by about that much, and those from the blank were mostly more negative than the measured ones.", "threshold_shift_of_all_cells_V": {"mean": -0.976, "standard_error": 0.083, "cells": 127, "mean_from_the_stack_with_no_layer": -0.716}, "r2SCAN": {"vacuum_step_hafnia_less_silica_eV": 2.066, "slab_gap_eV": 3.224, "highest_filled_state_shares": {"Si": 0.0, "O": 0.95, "Hf": 0.05, "La": 0.0, "Sr": 0.0}, "lowest_empty_state_shares": {"Si": 0.27, "O": 0.69, "Hf": 0.0, "La": 0.01, "Sr": 0.03}, "threshold_shift_V": -2.463, "largest_force_left_eV_per_angstrom": 0.074, "dopants": {"La": {"effective_coordination_number": 6.28, "oxygen_bond_angstrom": 2.482, "share_of_its_oxygens_on_Si": 0.48, "share_of_its_oxygens_on_Hf": 0.67}, "Sr": {"effective_coordination_number": 4.7, "oxygen_bond_angstrom": 2.506, "share_of_its_oxygens_on_Si": 0.88, "share_of_its_oxygens_on_Hf": 0.29}}, "Si_O_Si_bridges": 39, "oxygens_on_one_Si": 18, "O_O_bonds": 0}, "structure_from_the_learned_potentials": {"cell_angstrom": [10.5, 10.5, 30.0], "elements": "Si O O Si Si Si Si O O Si Si O Si O O O O O O Si O O Si O O O O Si O Si O Si O O O O O O Si O O O Si O Si O Si Si O Si O Si Si O O Si O O O O O O O Si O Si O O O O O O O O O O Hf O O O O O O Hf Hf O Hf Hf Hf Hf O Hf O O Hf Hf Hf O O O O O O Hf Hf O O O O O O O Hf O O Hf O O O O O Hf O Hf O O O O O O O Hf O Hf O Hf Hf O O O Hf O Hf Hf O La O Sr La O Sr O La La Sr O O O O Sr O O", "tags": "111001111100101010001101100110101000101010111000011100101001101101110101111211211211111112111211211121221121112122111221211122121221121121112211111111111111111111", "positions_angstrom": [[0.922, 3.212, 13.33], [3.57, 4.529, 10.461], [5.285, 9.04, 12.184], [3.596, 3.694, 6.502], [5.059, 10.08, 8.322], [7.193, 3.881, 14.378], [1.951, 5.902, 14.715], [10.304, 3.977, 12.406], [0.566, 2.228, 14.513], [9.012, 9.147, 13.91], [6.963, 6.134, 8.09], [6.933, 4.547, 8.38], [9.214, 9.915, 10.949], [4.485, 0.013, 5.112], [6.092, 2.748, 14.498], [4.47, 0.942, 7.626], [5.397, 5.347, 12.059], [0.477, 1.61, 7.769], [4.698, 9.013, 7.174], [1.615, 8.083, 6.961], [0.822, 5.846, 15.896], [10.021, 6.132, 9.275], [4.222, 6.594, 6.455], [1.939, 4.386, 13.864], [8.62, 3.675, 10.338], [10.227, 4.294, 7.112], [6.672, 10.283, 8.489], [4.0, 9.348, 11.259], [4.36, 2.751, 12.176], [5.058, 1.201, 6.109], [6.646, 5.388, 14.825], [3.952, 9.093, 5.711], [10.096, 0.028, 9.672], [4.401, 7.62, 5.174], [2.312, 8.982, 5.752], [0.42, 6.954, 6.889], [8.235, 7.736, 13.661], [8.428, 6.353, 7.387], [3.023, 3.526, 9.293], [5.656, 6.439, 7.198], [9.869, 9.704, 12.555], [4.059, 3.789, 8.05], [3.133, 1.831, 11.547], [3.118, 2.038, 9.94], [7.374, 3.34, 9.357], [4.502, 2.638, 5.658], [7.608, 0.792, 7.59], [0.862, 3.185, 7.586], [8.03, 2.126, 8.461], [8.786, 6.834, 10.183], [2.803, 8.322, 11.427], [4.977, 4.043, 11.294], [9.959, 5.845, 7.628], [2.048, 3.235, 6.486], [9.203, 8.322, 10.517], [10.395, 0.1, 8.023], [7.27, 6.841, 9.54], [1.39, 3.783, 9.013], [3.802, 5.15, 5.854], [4.396, 9.708, 9.724], [1.78, 2.316, 12.242], [8.996, 0.065, 7.161], [3.542, 6.054, 15.048], [3.771, 9.614, 16.317], [0.916, 9.347, 7.762], [8.837, 4.326, 11.8], [6.034, 3.206, 10.331], [3.442, 0.303, 11.929], [6.688, 1.162, 6.274], [7.813, 10.124, 14.496], [2.917, 7.122, 7.37], [8.849, 5.945, 11.549], [7.539, 6.206, 19.376], [3.519, 1.834, 18.29], [9.316, 9.812, 20.024], [6.847, 0.257, 24.888], [8.182, 4.077, 19.177], [1.028, 6.595, 20.027], [8.777, 6.034, 23.248], [9.226, 2.243, 19.995], [5.998, 0.873, 16.712], [10.041, 3.993, 22.507], [9.936, 7.542, 17.887], [8.194, 0.712, 19.06], [2.911, 3.776, 18.67], [9.274, 7.568, 21.092], [2.433, 0.324, 19.072], [5.768, 5.543, 20.184], [0.234, 2.414, 21.393], [5.374, 5.834, 23.758], [1.366, 0.758, 20.72], [5.746, 2.226, 21.765], [1.478, 6.948, 13.577], [3.687, 9.425, 23.716], [5.373, 9.36, 19.815], [10.473, 5.907, 21.808], [7.713, 7.612, 22.542], [4.204, 2.781, 20.558], [10.151, 8.98, 15.104], [4.05, 9.787, 17.969], [6.759, 4.835, 24.732], [4.248, 3.786, 17.038], [0.479, 7.535, 23.012], [5.607, 9.876, 23.698], [0.489, 9.219, 17.118], [6.817, 8.437, 20.821], [7.521, 2.7, 22.798], [6.244, 6.194, 21.99], [1.604, 3.518, 20.283], [3.536, 7.807, 21.303], [2.099, 2.497, 22.633], [3.832, 10.398, 20.696], [2.851, 0.569, 22.46], [6.172, 7.904, 23.868], [4.929, 7.399, 19.034], [8.38, 7.992, 19.268], [6.774, 3.834, 20.667], [6.492, 0.289, 22.08], [4.733, 4.121, 22.734], [6.207, 1.116, 19.622], [3.62, 6.565, 24.26], [3.008, 4.035, 21.788], [3.752, 5.233, 20.09], [2.81, 7.245, 19.528], [8.655, 9.291, 23.159], [9.999, 0.825, 22.603], [3.533, 0.303, 15.249], [9.011, 2.421, 24.837], [5.086, 8.716, 15.807], [1.947, 5.66, 22.225], [4.567, 1.311, 23.284], [0.432, 5.564, 18.281], [9.208, 4.774, 17.482], [8.289, 0.95, 23.718], [2.284, 8.821, 16.195], [10.266, 9.367, 21.938], [8.413, 4.077, 23.933], [7.01, 9.424, 18.53], [8.91, 10.437, 17.236], [6.176, 4.423, 18.325], [2.57, 7.693, 23.016], [1.565, 9.624, 22.764], [7.03, 9.652, 16.388], [5.606, 2.335, 17.968], [9.807, 4.948, 19.971], [8.951, 6.288, 15.617], [1.146, 3.67, 17.726], [3.708, 2.667, 15.02], [9.958, 2.462, 16.556], [0.989, 0.576, 17.6], [1.802, 9.393, 13.73], [1.722, 8.882, 18.838], [5.073, 6.109, 16.819], [5.86, 7.153, 13.406], [1.643, 6.274, 11.345], [8.627, 3.771, 15.1], [7.896, 0.216, 11.205], [7.639, 3.868, 12.752], [2.558, 5.87, 18.006], [6.376, 0.867, 12.832], [7.383, 7.664, 16.596], [7.796, 2.429, 17.917]]}, "structure_after_r2SCAN": {"cell_angstrom": [10.5, 10.5, 30.0], "elements": "Si O O Si Si Si Si O O Si Si O Si O O O O O O Si O O Si O O O O Si O Si O Si O O O O O O Si O O O Si O Si O Si Si O Si O Si Si O O Si O O O O O O O Si O Si O O O O O O O O O O Hf O O O O O O Hf Hf O Hf Hf Hf Hf O Hf O O Hf Hf Hf O O O O O O Hf Hf O O O O O O O Hf O O Hf O O O O O Hf O Hf O O O O O O O Hf O Hf O Hf Hf O O O Hf O Hf Hf O La O Sr La O Sr O La La Sr O O O O Sr O O", "tags": "111001111100101010001101100110101000101010111000011100101001101101110101111211211211111112111211211121221121112122111221211122121221121121112211111111111111111111", "positions_angstrom": [[1.092, 3.253, 13.14], [3.588, 4.445, 10.463], [5.32, 9.064, 12.151], [3.596, 3.694, 6.502], [5.059, 10.08, 8.322], [7.337, 3.855, 14.303], [2.184, 5.902, 14.473], [10.38, 4.038, 12.345], [0.927, 2.258, 14.359], [9.203, 9.14, 13.82], [6.963, 6.134, 8.09], [6.933, 4.547, 8.38], [9.239, 9.93, 10.939], [4.485, 0.013, 5.112], [6.177, 2.786, 14.475], [4.47, 0.942, 7.626], [5.45, 5.25, 12.016], [0.477, 1.61, 7.769], [4.698, 9.013, 7.174], [1.615, 8.083, 6.961], [1.136, 5.749, 15.705], [10.024, 6.148, 9.263], [4.222, 6.594, 6.455], [2.163, 4.425, 13.551], [8.682, 3.706, 10.266], [10.227, 4.294, 7.112], [6.672, 10.283, 8.489], [4.037, 9.293, 11.22], [4.384, 2.614, 12.112], [5.058, 1.201, 6.109], [6.879, 5.4, 14.719], [3.952, 9.093, 5.711], [10.111, 0.036, 9.65], [4.401, 7.62, 5.174], [2.312, 8.982, 5.752], [0.42, 6.954, 6.889], [8.334, 7.784, 13.617], [8.428, 6.353, 7.387], [3.029, 3.482, 9.284], [5.656, 6.439, 7.198], [10.014, 9.688, 12.443], [4.059, 3.789, 8.05], [3.146, 1.752, 11.43], [3.184, 1.963, 9.817], [7.394, 3.341, 9.356], [4.502, 2.638, 5.658], [7.608, 0.792, 7.59], [0.862, 3.185, 7.586], [8.03, 2.126, 8.461], [8.782, 6.85, 10.176], [2.923, 8.181, 11.337], [5.001, 3.944, 11.288], [9.959, 5.845, 7.628], [2.048, 3.235, 6.486], [9.166, 8.349, 10.458], [10.395, 0.1, 8.023], [7.261, 6.845, 9.53], [1.39, 3.783, 9.013], [3.802, 5.15, 5.854], [4.398, 9.673, 9.688], [1.76, 2.365, 11.931], [8.996, 0.065, 7.161], [3.782, 6.154, 14.689], [4.105, 9.484, 16.046], [0.916, 9.347, 7.762], [8.895, 4.323, 11.747], [6.063, 3.15, 10.299], [3.332, 0.212, 11.817], [6.688, 1.162, 6.274], [8.119, 10.204, 14.43], [2.917, 7.122, 7.37], [8.841, 5.95, 11.526], [7.908, 6.086, 19.21], [3.863, 1.76, 17.942], [9.678, 9.698, 19.756], [7.242, 0.155, 24.604], [8.578, 4.015, 18.955], [1.428, 6.514, 19.762], [9.172, 5.931, 22.963], [9.635, 2.17, 19.729], [6.34, 0.774, 16.54], [10.436, 3.891, 22.222], [10.331, 7.429, 17.664], [8.55, 0.647, 18.9], [3.279, 3.697, 18.463], [9.654, 7.459, 20.8], [2.804, 0.256, 18.791], [6.124, 5.387, 19.965], [0.627, 2.306, 21.149], [5.77, 5.731, 23.473], [1.75, 0.667, 20.437], [6.157, 2.127, 21.459], [1.507, 6.924, 13.42], [4.083, 9.322, 23.431], [5.694, 9.198, 19.633], [10.848, 5.813, 21.54], [8.109, 7.509, 22.257], [4.632, 2.818, 20.166], [10.388, 8.906, 14.947], [4.376, 9.668, 17.685], [7.154, 4.732, 24.447], [4.598, 3.775, 16.834], [0.874, 7.432, 22.727], [6.002, 9.774, 23.413], [0.797, 9.16, 16.947], [7.173, 8.315, 20.569], [7.916, 2.598, 22.514], [6.634, 6.089, 21.721], [1.979, 3.432, 20.023], [3.966, 7.8, 21.004], [2.494, 2.394, 22.348], [4.221, 10.397, 20.404], [3.246, 0.466, 22.176], [6.568, 7.802, 23.583], [5.31, 7.302, 18.763], [8.668, 7.884, 18.944], [7.199, 3.746, 20.437], [6.888, 0.187, 21.796], [5.128, 4.018, 22.45], [6.579, 1.152, 19.434], [4.016, 6.462, 23.975], [3.395, 3.949, 21.53], [4.084, 5.214, 19.838], [3.178, 7.169, 19.266], [9.051, 9.188, 22.875], [10.395, 0.723, 22.318], [3.942, 0.154, 14.931], [9.407, 2.318, 24.553], [5.443, 8.576, 15.557], [2.343, 5.557, 21.941], [4.963, 1.208, 23.0], [0.818, 5.494, 18.019], [9.579, 4.7, 17.244], [8.684, 0.847, 23.434], [2.586, 8.763, 15.934], [10.653, 9.249, 21.656], [8.808, 3.974, 23.648], [7.3, 9.431, 18.377], [9.255, 10.34, 17.077], [6.556, 4.355, 18.09], [2.966, 7.59, 22.731], [1.961, 9.521, 22.479], [7.347, 9.583, 16.279], [5.977, 2.293, 17.771], [10.217, 4.855, 19.704], [9.24, 6.249, 15.439], [1.546, 3.589, 17.434], [3.716, 2.521, 15.071], [10.251, 2.408, 16.394], [1.349, 0.527, 17.335], [1.95, 9.313, 13.576], [2.064, 8.828, 18.6], [5.322, 5.996, 16.666], [5.875, 7.1, 13.335], [1.695, 6.182, 11.252], [8.808, 3.705, 14.938], [7.935, 0.234, 11.245], [7.702, 3.803, 12.658], [2.949, 5.824, 17.72], [6.413, 0.781, 13.012], [7.828, 7.617, 16.703], [8.151, 2.349, 17.698]]}, "run_times": ["melt and quench of 2 cells with the learned potential PET-MAD, 64 runs (162 atoms): 2,197 to 5,242 s each on 4 vCPUs (AMD EPYC, Intel Xeon).", "r²SCAN relaxation, 128 runs (162 atoms): 117 to 1,333 s each on 16 vCPUs (AMD EPYC, Intel Xeon).", "HSE06 single point, 4 runs (162 atoms): 443 to 691 s each on 16 vCPUs (AMD EPYC)."]}